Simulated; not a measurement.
{"material": "amorphous Hf₅₃Lu₄₇ oxide", "nominal_atomic_percent": {"Hf": 19.17, "Lu": 17.0, "O": 63.83}, "how_its_cells_were_made": "The learned potential PET-MAD-S 1.6 cooled 6 melts of about 100 atoms (starting temperature 4300 to 4500 K) at 95 to 99 K/ps, with its pressure corrected to DFT's, to 45% of their starting temperature, and then to 300 K in a few ps. VASP, in r²SCAN+rVV10 without spin, then relaxed each glass's atoms and volume at 0 K. Springs kept the hot anions from pairing. So fast a quench leaves more disorder than a real glass has, and the composition may really crystallise or unmix.", "cell": "Number 1 of 6. One cell's values scatter about the glass's.", "atoms_in_the_cell": {"Hf": 19, "Lu": 16, "O": 62}, "structure": {"method": "A learned potential's quench, last relaxed in r²SCAN+rVV10 by our DFT code.", "cubic_cell_side_angstrom": 10.842, "positions_angstrom": {"Hf": [[7.64, 10.51, 2.25], [8.51, 2.58, 5.98], [1.02, 8.75, 7.95], [5.43, 3.24, 6.57], [5.31, 8.82, 6.88], [9.55, 7.94, 3.32], [8.29, 4.1, 8.81], [1.0, 6.38, 5.69], [4.38, 0.67, 1.37], [10.39, 0.85, 7.88], [5.3, 3.95, 2.77], [6.81, 6.89, 9.43], [4.11, 8.72, 10.07], [1.69, 0.87, 10.48], [9.14, 8.96, 10.68], [10.49, 5.99, 0.0], [3.41, 6.04, 8.19], [2.2, 3.78, 1.89], [2.43, 9.59, 4.47]], "Lu": [[8.46, 10.33, 5.44], [0.87, 3.67, 8.24], [6.88, 0.42, 9.04], [4.86, 8.25, 2.25], [0.06, 0.56, 3.1], [7.54, 5.96, 5.36], [9.38, 1.46, 0.11], [1.75, 2.7, 5.09], [5.06, 0.7, 4.58], [4.8, 3.2, 9.91], [4.24, 6.12, 4.61], [7.4, 5.97, 1.49], [8.96, 8.13, 7.51], [1.62, 7.43, 2.15], [3.35, 0.92, 7.67], [9.25, 3.57, 2.89]], "O": [[8.53, 6.84, 10.62], [3.9, 10.23, 3.15], [7.14, 3.95, 2.21], [4.91, 10.02, 8.63], [0.97, 4.44, 6.12], [7.28, 3.95, 7.08], [7.94, 2.37, 9.64], [10.09, 4.87, 9.25], [5.77, 10.04, 1.47], [5.41, 1.86, 8.08], [1.75, 0.63, 4.47], [5.67, 7.61, 0.13], [1.32, 5.43, 1.16], [10.8, 7.0, 7.16], [9.29, 9.98, 3.45], [9.71, 2.96, 7.56], [10.53, 8.09, 9.4], [3.11, 4.28, 3.59], [1.6, 10.59, 8.63], [7.8, 6.36, 7.69], [5.66, 4.5, 4.86], [9.71, 1.4, 4.92], [2.04, 5.18, 9.19], [8.82, 8.01, 5.29], [7.09, 9.46, 6.88], [10.34, 9.84, 6.94], [3.24, 8.03, 0.94], [1.8, 8.45, 6.07], [0.25, 0.31, 0.95], [0.22, 2.06, 9.65], [9.75, 10.66, 9.47], [8.84, 1.51, 2.23], [2.55, 1.85, 1.24], [2.92, 2.22, 9.34], [10.51, 7.73, 1.24], [5.69, 7.31, 5.57], [7.71, 8.78, 9.25], [1.29, 1.81, 7.04], [5.43, 6.13, 2.67], [6.75, 10.38, 4.07], [8.39, 0.83, 7.27], [3.28, 10.44, 10.82], [8.12, 8.57, 1.77], [5.07, 7.38, 8.41], [8.78, 4.21, 4.84], [5.52, 1.43, 10.79], [0.64, 2.95, 3.01], [9.44, 4.79, 1.15], [2.97, 6.13, 6.31], [6.75, 4.93, 10.0], [0.3, 6.66, 3.85], [3.8, 2.23, 5.85], [6.62, 1.93, 5.48], [7.98, 10.71, 0.24], [5.0, 1.95, 2.87], [2.66, 7.93, 8.89], [4.05, 10.14, 5.99], [4.64, 4.48, 8.04], [0.9, 9.23, 3.23], [3.18, 7.7, 3.69], [8.29, 6.38, 3.33], [4.15, 4.0, 1.07]]}}, "density": {"method": "The volume that VASP's r²SCAN+rVV10 gave after the learned potential's quench.", "known_error": "It was 4% from the measured density (root mean square) in 45 oxide glasses and dense films.", "g_per_cm3": 9.36}, "thermal_conductivity": {"method": "Calculated by the harmonic theory of Allen and Feldman, in r²SCAN+rVV10 without spin, by our plane-wave PAW DFT code. That relaxed the cell's atoms again at its volume, to 0.003 eV/Å, and found its force constants by perturbation theory, at 500 eV and Γ. They were interpolated to 4×4×4 wavevectors, with the long-ranged forces of the Born charges. A mode's diffusivity sums its couplings to the others by the heat flux, and we gave that sum's delta function a Gaussian's standard deviation of 1.1 meV, which is four spacings of the lower half of the modes. The modes have Bose–Einstein statistics, and the structure is frozen at every temperature. Anharmonicity, the long free paths of sound waves, any electrons' heat and a film's interfaces are left out.", "known_error": "It usually reads low, and it failed its check on films. For about 55 bulk oxide glasses at room temperature, it gave a median 0.8 of the measured value, and 0.65 to 1.1 for eight in ten. About a quarter of those were measured as diffusivities, which we multiplied by our own heat capacities. For 19 oxide and nitride films the median was 0.8 too, but that range was 0.5 to 1.6, and it predicted the changes between one laboratory's films no better than assuming none. In–Zn and In–Ga–Zn oxides read 0.45 to 0.75, and no oxide of Hf or Zr could be checked. Other temperatures are nearly unchecked, and the cold values can be much lower still, as Si₃N₄'s was at 100 K.", "at_300_k_w_per_m_k": 0.75, "along_x_y_and_z_at_300_k_w_per_m_k": [0.715, 0.727, 0.81], "by_temperature_w_per_m_k": {"100 K": 0.388, "150 K": 0.523, "200 K": 0.625, "250 K": 0.698, "300 K": 0.75, "400 K": 0.815, "500 K": 0.851, "600 K": 0.872}}, "dielectric_response": {"method": "Perturbation theory in r²SCAN+rVV10 by our DFT code, on a shifted 2×2×2 mesh, with the ions' part from the harmonic modes at Γ. One soft mode can dominate that part in a cell.", "known_error": "These weren't themselves checked against measurements. In 356 oxide cells both constants were a median 2% above those of a method in VASP, whose static constant erred by about 25% against measured oxides. That one was 1.6 to 1.8 times too high for five of nine films with much La or Zr, and only 0.4 to 0.6 of the four highest measured constants, those of Nb₂O₅, SrTa₂O₆, LaLuO₃ and a bismuth borate.", "electronic_dielectric_constant": 4.14, "static_dielectric_constant": 18.5, "mean_born_charges_e": {"Hf": 4.85, "Lu": 3.77, "O": -2.46}}, "run_times": ["r²SCAN+rVV10 relaxation, perturbation theory with a field and Allen–Feldman sums in our DFT code (97 atoms): 1,397 s on 16 vCPUs (Intel Xeon)."]}